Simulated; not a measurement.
{"formula": "C30H22Co2N4O10", "space_group": "P-1", "property": "effective masses", "method": {"name": "r²SCAN+rVV10 without spin–orbit coupling or phonons, as the bare bands' conductivity masses, averaged over each edge's carriers at 300 K", "program": "The DFT code and BoltzTraP2 26.3.1", "known_error": "We have no test on magnets or on bands as narrow as its holes', whose masses depend strongly on the functional, and whose real carriers often hop as small polarons."}, "notes": ["A carrier's mass is the harmonic mean over directions.", "The distance to the next band is the least at one k-point, among the states within 0.1 eV of the edge.", "A density-of-states mass is that of one band with both spins which would hold as many carriers.", "The moments are held in their order, which a real crystal may have lost at 300 K. Another order, even of nearly the same energy, can halve or double a heavy mass.", "Values are capped at 50 mₑ. A heavier mass is only rough, and the interpolation's noise can make it far too light.", "Coordinates of k are in the reciprocal axes of the conventional cell.", "The remaining notes are on the crystal's structure and ground state.", "Without a U, the gap in r²SCAN+rVV10 of a compound with moments on an open d shell can be several times too narrow.", "r²SCAN+rVV10 can choose the wrong magnetic order, or give one to a crystal that really has none."], "caution": "Some of these results are doubtful; see the notes after them.", "structure": {"cell": {"a": 7.986, "b": 9.101, "c": 9.888, "alpha": 112.6, "beta": 101.67, "gamma": 104.07}, "sites": [["N", "2i", 0.0655, 0.3327, 0.2206], ["N", "2i", 0.3078, 0.6489, 0.1438], ["H", "2i", 0.0346, 0.5369, 0.3847], ["H", "2i", 0.1264, 0.1342, 0.0757], ["H", "2i", 0.1538, 0.7939, 0.4752], ["H", "2i", 0.2522, 0.5539, 0.6071], ["H", "2i", 0.3429, 0.1255, 0.2839], ["H", "2i", 0.3436, 0.8487, 0.8735], ["H", "2i", 0.2994, 0.8726, 0.2996], ["H", "2i", 0.3444, 0.4275, 0.0098], ["H", "2i", 0.4355, 0.5686, 0.7811], ["H", "2i", 0.4718, 0.8264, 0.0128], ["H", "2i", 0.4962, 0.1136, 0.4711], ["Co", "2i", 0.121, 0.6543, 0.9541], ["C", "2i", 0.0351, 0.1311, 0.6484], ["C", "2i", 0.0471, 0.2694, 0.7987], ["C", "2i", 0.0833, 0.8829, 0.4841], ["C", "2i", 0.1047, 0.447, 0.368], ["C", "2i", 0.1216, 0.0119, 0.632], ["C", "2i", 0.1529, 0.2207, 0.1959], ["C", "2i", 0.2269, 0.4542, 0.4929], ["C", "2i", 0.2641, 0.0208, 0.7635], ["C", "2i", 0.2758, 0.2178, 0.3151], ["C", "2i", 0.315, 0.3358, 0.4693], ["C", "2i", 0.3595, 0.7758, 0.2877], ["C", "2i", 0.3848, 0.5304, 0.1254], ["C", "2i", 0.4426, 0.3395, 0.6023], ["C", "2i", 0.4905, 0.4673, 0.7535], ["C", "2i", 0.4781, 0.7848, 0.4158], ["O", "2i", 0.0137, 0.773, 0.1084], ["O", "2i", 0.1001, 0.4193, 0.8145], ["O", "2i", 0.3127, 0.8929, 0.7351], ["O", "2i", 0.3282, 0.1552, 0.8897], ["O", "2i", 0.3435, 0.8042, 0.9524]], "relaxed_in": "r²SCAN+rVV10", "starting_structure": "a measured one from the Crystallography Open Database"}, "values": {"electron_mass_mₑ": 2.0, "electron_masses_by_direction_mₑ": {"at 2° from [101]": 0.8, "at 11° from [10−1]": 4.8, "normal to the ac plane": 45}, "electron_mass_within_layers_mₑ": 1.5, "electron_density_of_states_mass_mₑ": 2.4, "effective_density_of_conduction_states_at_300_K_per_cm3": 9.6e+19, "conduction_bottom_at": "Γ", "distance_to_the_next_conduction_band_of_its_spin_eV": 0.34, "distance_to_the_conduction_bottom_of_the_other_spin_eV": 0.13, "hole_mass_mₑ": "over 50", "hole_masses_by_direction_mₑ": {"at 7° from [011]": "over 50", "at 7° from [1−11]": "over 50", "at 16° from [110]": "over 50"}, "hole_mass_within_layers_mₑ": "over 50", "hole_density_of_states_mass_mₑ": 13, "effective_density_of_valence_states_at_300_K_per_cm3": 1.2e+21, "valence_top_at": "zone-boundary point k = (0, 0, 0.5)", "distance_to_the_next_valence_band_of_its_spin_eV": 0.13, "distance_to_the_valence_top_of_the_other_spin_eV": 0.29}, "ground_state": {"method": "r²SCAN+rVV10", "program": "dft", "energy_above_hull_meV_per_atom": 193, "magnetic_order": "ferromagnetic", "kind_of_order_is_decided_in_this_method": false}, "notes_on_the_results": {"notes": ["Holes, whose edge lies at the zone-boundary point k = (0, 0, 0.5): 110 mₑ at 7° from [011], 510 at 7° from [1−11] and 2100 at 16° from [110], with a harmonic mean of 250. Within the layers the mass runs from 110 mₑ at 6° from [011] to 520 at 17° from [1−11], with a harmonic mean of 180. Their density-of-states mass, that of one band with both spins which would hold as many carriers as all their valleys do, is 13.0 mₑ. At the edge's own wavevector, the next band of its spin lies 0.28 eV lower. Among the states within 0.1 eV of the edge, that vertical distance falls to about 0.13 eV. The other spin's edge lies about 0.29 eV lower.", "HSE06 puts the valence top at zone-boundary point k = (0.5, 0, −0.5), so the holes' masses may differ from these.", "The gap of these bands, 1.39 eV, is well under HSE06's, 3.23, but HSE06 can overstate the gaps of such compounds, so either may be the nearer.", "The remaining notes are on the crystal's structure and ground state.", "Its volume ends 5% smaller than in the measured structure from which it began. The calculation leaves out thermal and zero-point expansion.", "The magnetic order is undecided, since the lowest states are too close to rank with confidence.", "The gap depends on the order: in r²SCAN+rVV10 and on the same k-points, another state, with opposed spins and no net moment, has a gap that is 0.06 eV wider."]}, "run_times": {"this_property": ["r²SCAN+rVV10 single point with band energies, 6 runs (68 atoms, 96 k-points, spin-polarised): from 90 s (bands at 1 k-point) to 3.3 min (bands at 261 k-points) on 16 vCPUs, summing to 15 min.", "BoltzTraP2, band interpolation and Boltzmann transport (68 atoms, 10 bands, 575 irreducible k-points): 7 s on 4 vCPUs (AMD EPYC).", "Together these used 4.0 vCPU-hours."]}}